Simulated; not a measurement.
{"formula": "ZrTi2Ni4Sb4", "space_group": "I-42m", "property": "Seebeck coefficient against doping and temperature", "of": {"carriers": "holes"}, "method": {"name": "Boltzmann equation at a constant relaxation time, on HSE06's bands with spin–orbit coupling, as our own script fitted them to its levels and r²SCAN's", "program": "The DFT code and BoltzTraP2 26.3.1", "known_error": "In our tests on 16 doped crystals with gaps under 1 eV in r²SCAN, it missed 66 measured coefficients by 20 μV/K in the median, and nine in ten by under 70."}, "notes": ["BoltzTraP2 interpolated the bands from 347 k-points that symmetry leaves distinct, and misses further points near the edges by about 4 meV.", "In an intermetallic compound of a transition metal, HSE06 can make the gap far too wide.", "Each mass is that of one parabolic band with as many holes and the same conductivity or Seebeck coefficient. Those are of the holes alone, and count the undoped crystal's own among them.", "The values without an axis are for grains of all orientations side by side.", "While one sign of carrier conducts, the coefficient depends on how the relaxation time changes with energy, and not on its length. The second set of values has scattering in proportion to the density of states, which in doped crystals missed measurements by more, nearly always falling short, and sometimes had the wrong sign.", "Doping only moves the Fermi level in the static crystal's bands, which is crude at 10²¹ per cm³. Phonon drag and polarons are left out, and whether the crystal can be so doped or so heated isn't calculated."], "caution": "Some of these results are doubtful; see the notes after them.", "structure": {"cell": {"a": 5.954, "c": 11.733}, "sites": [["Zr", "2a", 0, 0, 0], ["Ti", "4d", 0, 0.5, 0.25], ["Ni", "8i", 0.2408, 0.2408, 0.1328], ["Sb", "4c", 0, 0.5, 0], ["Sb", "4e", 0, 0, 0.2635]], "relaxed_in": "r²SCAN", "starting_structure": "a calculated one from the Open Quantum Materials Database"}, "values": {"net_doping_per_cm3": [1e+18, 1e+19, 1e+20, 1e+21], "seebeck_coefficient_microvolt_per_K": {"300 K": [658, 460, 267, 102], "600 K": [742, 546, 349, 161], "900 K": [157, 552, 390, 196]}, "seebeck_coefficient_with_scattering_by_density_of_states_microvolt_per_K": {"300 K": [590, 393, 208, 65], "600 K": [680, 492, 296, 117], "900 K": [-240, 436, 344, 157]}, "seebeck_coefficient_by_axis_microvolt_per_K": {"a": {"300 K": [649, 451, 258, 95], "600 K": [732, 535, 338, 150], "900 K": [299, 555, 381, 187]}, "c": {"300 K": [697, 499, 303, 124], "600 K": [770, 579, 381, 187], "900 K": [-63, 544, 414, 216]}}, "conductivity_over_relaxation_time_1e18_per_ohm_m_s": {"300 K": [0.031, 0.31, 3.0, 27], "600 K": [0.026, 0.26, 2.6, 24], "900 K": [0.073, 0.23, 2.2, 21]}, "conductivity_over_relaxation_time_by_axis_1e18_per_ohm_m_s": {"a": {"300 K": [0.038, 0.37, 3.6, 31], "600 K": [0.03, 0.3, 2.9, 26], "900 K": [0.067, 0.25, 2.4, 22]}, "c": {"300 K": [0.017, 0.17, 1.8, 21], "600 K": [0.02, 0.2, 2.0, 20], "900 K": [0.086, 0.2, 1.9, 19]}}, "undoped_seebeck_coefficient_microvolt_per_K": {"600 K": -28, "900 K": -65}, "undoped_seebeck_coefficient_with_scattering_by_density_of_states_microvolt_per_K": {"600 K": -524, "900 K": -379}, "undoped_seebeck_coefficient_by_axis_microvolt_per_K": {"a": {"600 K": 271, "900 K": 92}, "c": {"600 K": -408, "900 K": -264}}, "undoped_conductivity_over_relaxation_time_1e18_per_ohm_m_s": {"600 K": 0.002, "900 K": 0.072}, "undoped_conductivity_over_relaxation_time_by_axis_1e18_per_ohm_m_s": {"a": {"600 K": 0.0017, "900 K": 0.06}, "c": {"600 K": 0.0027, "900 K": 0.095}}, "undoped_carriers_of_each_sign_per_cm3": {"600 K": 3.5e+16, "900 K": 1.4e+18}, "fermi_level_below_the_valence_band_top_eV": {"300 K": [-0.13, -0.07, 0.0, 0.09], "600 K": [-0.32, -0.2, -0.08, 0.07], "900 K": [-0.48, -0.35, -0.18, 0.02]}, "conductivity_mass_in_electron_masses": {"300 K": [0.92, 0.92, 0.93, 1.0], "600 K": [1.1, 1.1, 1.1, 1.2], "900 K": [1.3, 1.3, 1.3, 1.4]}, "seebeck_mass_in_electron_masses": {"300 K": [3.6, 3.6, 3.6, 3.7], "600 K": [3.5, 3.5, 3.5, 3.4], "900 K": [3.2, 3.2, 3.2, 3.1]}, "highest_power_factor_over_relaxation_time_1e10_W_per_m_K2_s": {"300 K": 30, "600 K": 62, "900 K": 79}, "doping_at_that_power_factor_per_cm3": {"300 K": 5e+20, "600 K": 9e+20, "900 K": 1e+21}, "seebeck_coefficient_at_that_power_factor_microvolt_per_K": {"300 K": 143, "600 K": 167, "900 K": 196}, "gap_of_these_bands_eV": 0.92}, "ground_state": {"method": "r²SCAN", "program": "dft", "energy_above_hull_meV_per_atom": 11, "magnetic_order": "none"}, "notes_on_the_results": {"notes": ["The bands are r²SCAN's, corrected by a fit to HSE06's own levels at 47 k-points. Near the edges the fit misses a point that is left out of it by about 9 meV, on average.", "The bands have a gap of 0.92 eV, against a gap of 0.81 eV in r²SCAN with spin–orbit coupling. HSE06 was made self-consistent on a thin k-mesh, which can widen a narrow gap by about 0.05 eV.", "Within 0.3 eV of their top, the valence bands have maxima at Γ (one valley), at the zone-boundary point k = (0.5, 0.5, 0) (one valley, 0.01 eV lower), at Γ (one valley, 0.02 eV lower), at Γ (one valley, 0.10 eV lower) and further off at other points. Here k is in the reciprocal axes of the conventional cell. Near the valence band's top the fit misses one of HSE06's own levels by 42 meV, so a valley there may be only the fit's, and the holes' masses and coefficients may be well off. Valleys with a barrier of under 15 meV between them count as one.", "The undoped crystal's own electrons and holes change the coefficient by 10 μV/K or more up to 10¹⁹ per cm³ at 900 K, and the second set's often at heavier doping and lower temperature too. Those values hang on the gap, and on giving electrons and holes the same relaxation time.", "The undoped values hang on the gap, and the coefficient above all on the assumption that electrons and holes have the same relaxation time. At 600 K they hold only for a perfect crystal, since a real one's defects can outnumber so few carriers. At 300 K the gap is too wide for the sums to give them.", "The highest power factor is sought among the dopings of 10¹⁷ to 10²¹ per cm³ that give the coefficient the carriers' own sign, and leave the Fermi level within 0.5 eV of the gap. At 900 K it is still rising at one of those limits.", "The remaining notes are on the crystal's structure and ground state.", "Without spin–orbit coupling, a narrow gap in r²SCAN of a compound of Sb, Te, Hg or Tl can be too wide as well as too narrow."]}, "run_times": {"this_property": ["r²SCAN+SOC single point with band energies, 9 runs (11 atoms, 5×5×5 k-mesh): from 15 s (bands at 27 k-points) to 76 s (bands at 66 k-points) on 16 vCPUs, summing to 7.1 min.", "Gaussian-process model of a hybrid's correction to the bands, 4 runs: 3 to 6 s each on 4 vCPUs (AMD EPYC), summing to 17 s.", "HSE06+SOC single point with band energies, 3 runs (11 atoms, 16 k-points, light settings): from 3.6 min (bands at 18 k-points) to 4.9 min (bands at 12 k-points) on 16 vCPUs, summing to 13 min.", "BoltzTraP2, band interpolation and Boltzmann transport (11 atoms, 22 bands, 347 irreducible k-points): 10 s on 4 vCPUs (AMD EPYC).", "BoltzTraP2, band interpolation and search for valleys (11 atoms, 22 bands, 347 irreducible k-points): 4 s on 4 vCPUs (AMD EPYC).", "Together these used 5.4 vCPU-hours."]}}